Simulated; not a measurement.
{"formula": "Sc4Ni3Rh", "space_group": "Pmmm", "property": "orbital make-up of the electronic states", "method": {"name": "r²SCAN, with Löwdin's projections of the states", "program": "our DFT code", "known_error": "In our tests on 61 crystals, our DFT code and VASP agreed within 0.05 eV on a centre and 1 point on a share nine times in ten, but another choice of orbitals often changes a share by 10 to 60% of itself, and typically moves a centre by 0.1 eV, or by 0.3 for an early metal's d and 0.7 for a metal's p."}, "notes": ["Our DFT code projects the states on free atoms' orbitals, made orthogonal by Löwdin's method, and our own script averages over energy, so counts and shares are approximate.", "A shell's centre is the mean energy of the middle 80% of its filled states, over all its element's atoms, and its marks are the means around their 10% and 90% points. Its count includes its share of the bonds, so a formally empty shell has one too.", "Energies are from the Fermi level, and states are counted down to −12 eV, or −17 for Sc 3d. A shell may have gaps between its marks, so its centre is a mean and needn't be a level. Weight in a distant band can pull a mark far out, and the centre too.", "Densities of states are of both spins, and are converged to about 5%, except beside narrow peaks and in dips. Those at the Fermi level are averaged over about 0.1 eV, so beside a steep edge they take in its tail.", "The rest of the states lies in shells that aren't named, such as most elements' outer s, or in no orbital, as between the atoms. Most metals' empty p shells aren't projected on, so their neighbours' counts and shares take in part of that weight.", "The d shell of Sc is wide enough to take in part of the neighbours' states, so its weight in the filled states and at the Fermi level can be too high."], "values": {"filled_shells": {"Sc 3d": {"electrons_per_atom": 1.9, "centre_eV": -2.32, "lower_mark_eV": -3.9, "upper_mark_eV": -0.5}, "Ni 3d": {"electrons_per_atom": 8.9, "centre_eV": -2.07, "lower_mark_eV": -2.9, "upper_mark_eV": -1.2}, "Rh 4d": {"electrons_per_atom": 8.4, "centre_eV": -2.97, "lower_mark_eV": -4.0, "upper_mark_eV": -1.7}}, "states_at_the_fermi_level_per_eV_per_atom": 0.61, "mean_states_per_eV_per_atom_in_ranges_from_the_fermi_level": {"−1.5 to 0 eV": 0.59, "−0.3 to 0 eV": 0.6, "0 to 0.3 eV": 0.66, "0 to 1.5 eV": 0.9}, "shares_at_the_fermi_level_percent": {"Sc 3d": 39, "Ni 3d": 30, "Rh 4d": 5, "the rest": 25}, "states_at_the_fermi_level_per_eV_per_atom_of_its_element": {"Sc 3d": 0.48, "Ni 3d": 0.49, "Rh 4d": 0.25}}, "structure": {"cell": {"a": 3.138, "b": 4.495, "c": 8.998}, "sites": [["Sc", "1a", 0, 0, 0], ["Sc", "1c", 0, 0, 0.5], ["Sc", "2r", 0, 0.5, 0.2457], ["Ni", "1f", 0.5, 0.5, 0], ["Ni", "2s", 0.5, 0, 0.2511], ["Rh", "1h", 0.5, 0.5, 0.5]], "relaxed_in": "r²SCAN", "starting_structure": "a calculated one from the Alexandria database"}, "ground_state": {"method": "r²SCAN", "program": "our DFT code", "energy_above_hull_meV_per_atom": 8, "magnetic_order": "none"}, "notes_on_the_results": {"notes": ["Within 1.5 eV of the Fermi level the density of states, per eV and atom and averaged over about 0.1 eV, is highest (1.50) at +1.25 eV. Within 1.5 eV of the Fermi level it is lowest (0.38) at −0.80 eV."]}, "run_times": {"this_property": ["Our DFT code, r²SCAN single point with density of states (8 atoms, 352 k-points, 2,520-point k-mesh for the density of states): 32 s on 16 vCPUs (AMD EPYC)."]}}